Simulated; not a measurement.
{"series": "Si3H8* → SiH3SiH2SiH2* + H* on CoSi(100)", "what_changes": "the layer that covers the face", "about": "These values are gathered from the members' own records, and the series may have further members that aren't given here. A pair of members is compared in the methods that have both. The methods disagree on it if two put it in opposite orders, each by more than any stated margin, and it's otherwise too close to tell if one is within that margin. Signs are counted likewise. A percentage is null where the mean size is within the margin. Agreement between methods doesn't show that they're right.", "quantities": [{"quantity": "the top above the free molecule, in eV", "methods_and_checks": ["Plane-wave PAW DFT. rev-vdW-DF2 made the structures and vibrations, from starts that learned potentials proposed, and r²SCAN+rVV10, optB88-vdW and RPBE are single points on those structures. optB88-vdW is close kin to rev-vdW-DF2, so their agreement shows little. RPBE has no dispersion, so it binds large fragments too weakly, to the slab and to each other. A star marks what is adsorbed. Energies are electronic, with no zero-point energy unless they say so. PET-MAD ran with D3 dispersion. A covered cell keeps its whole layer, and no barrier to getting through that is counted. Against 15 barriers of small molecules on Ru, Rh, Ir and NiAl, derived from measurements (three are those of functionals that match molecular beams, one of them RPBE), the mean absolute error was 0.41 eV (46% of the mean size) in rev-vdW-DF2, 0.50 (55%) in r²SCAN+rVV10, 0.35 (39%) in optB88-vdW and 0.16 (18%) in RPBE. On average rev-vdW-DF2 put the 7 from the gas 0.56 eV (77%) too low, the 5 splittings on the surface 0.29 eV (31%) too low and the 3 recombinations 0.28 eV (22%) too high. In rev-vdW-DF2, 29 differences between them of over 0.2 eV (0.87 on average) were 58% off, and 86% had the right sign. So rev-vdW-DF2 missed our pass mark (0.2 eV and 25%, with differences under 50% off and 85% right in sign). RPBE met it. Trends between faces are barely tested. No measured case had a halogen, a precursor or a large ligand, or was on Mo or a silicide. That check is of clean faces. Among spectators only two values were checked, water's binding among O on Ru and CO's barrier to burning among O on Rh (with 0.44 of a layer, against the measured 0.5), and the mean absolute error was 0.18 eV (20% of the mean size) in rev-vdW-DF2, 0.33 (37%) in r²SCAN+rVV10, 0.18 (21%) in optB88-vdW and 0.27 (30%) in RPBE. These are too few for a pass."], "members": [{"member": "none", "note": "In DFT a rough band between a minimum of the reactants and one of the products showed no saddle above both, so the top is the highest minimum on it.", "rev-vdW-DF2": -3.25, "r²SCAN+rVV10": -3.67, "optB88-vdW": -2.94, "RPBE": -1.89}, {"member": "iPr-dad*, 1 in the cell, or 0.6 a nm² (iPr-dad is 1,4-diisopropyl-1,4-diazabutadiene, C8H16N2)", "note": "Its own record lists doubts.", "rev-vdW-DF2": -3.15, "r²SCAN+rVV10": -3.51, "optB88-vdW": -2.97, "RPBE": -1.78}, {"member": "iPr-amd*, 2 in the cell, or 1.3 a nm² (iPr-amd is N,N'-diisopropylacetamidinate, C8H17N2)", "note": "On the lowest proposed path DFT found no saddle, and its start relaxed straight to the products. Its own record lists doubts.", "r²SCAN+rVV10": -3.37, "optB88-vdW": -2.71, "RPBE": -0.89}, {"member": "(Cp)*, 3 in the cell, or 1.9 a nm² (Cp is cyclopentadienyl, C5H5)", "note": "Its own record lists doubts.", "rev-vdW-DF2": -2.85, "r²SCAN+rVV10": -3.24, "optB88-vdW": -2.53, "RPBE": -1.09}, {"member": "(EtCp)*, 3 in the cell, or 1.9 a nm² (EtCp is ethylcyclopentadienyl, C7H9)", "note": "Its own record lists doubts.", "rev-vdW-DF2": -2.43, "r²SCAN+rVV10": -2.84, "optB88-vdW": -2.16, "RPBE": -1.14}, {"member": "acac*, 4 in the cell, or 2.6 a nm² (acac is acetylacetonate, C5H7O2)", "note": "Its own record lists doubts.", "rev-vdW-DF2": -0.88, "r²SCAN+rVV10": -1.15, "optB88-vdW": -0.84, "RPBE": -0.26}, {"member": "Me-amd*, 5 in the cell, or 3.2 a nm² (Me-amd is N,N'-dimethylacetamidinate, C4H9N2)", "note": "Its own record lists doubts. ", "rev-vdW-DF2": -0.36, "r²SCAN+rVV10": -0.55, "optB88-vdW": -0.33, "RPBE": 1.53}, {"member": "CH2CHCH2*, 4 in the cell, or 3.4 a nm²", "note": "Its own record lists doubts. ", "rev-vdW-DF2": -1.59, "r²SCAN+rVV10": -1.99, "optB88-vdW": -1.41, "RPBE": 0.42}, {"member": "CO*, 4 in the cell, or 3.4 a nm²", "note": "Its own record lists doubts.", "rev-vdW-DF2": -2.25, "r²SCAN+rVV10": -2.61, "optB88-vdW": -2.07, "RPBE": -0.95}, {"member": "PF3*, 5 in the cell, or 4.3 a nm²", "note": "Its own record lists doubts.", "rev-vdW-DF2": -1.06, "r²SCAN+rVV10": -1.27, "optB88-vdW": -1.07, "RPBE": 0.3}, {"member": "Cl*, 10 in the cell, or 8.5 a nm²", "note": "Its own record lists doubts. ", "rev-vdW-DF2": 0.54, "r²SCAN+rVV10": 0.48, "optB88-vdW": 0.67, "RPBE": 2.08}, {"member": "Si*, 16 in the cell, or 13.7 a nm²", "note": "Its own record lists doubts.", "rev-vdW-DF2": 0.07, "r²SCAN+rVV10": 0.13, "optB88-vdW": 0.08, "RPBE": 1.17}]}]}